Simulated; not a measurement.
{"film": "Mo", "face": "Mo(321)", "precursor": "MoCl5", "co_reactants": ["H2O"], "about": "A calculated cycle of thermal atomic layer deposition (ALD), in growth on one face of the film itself, so it says nothing of nucleation on another material. Its values are calculated, and use a measurement only where they say so. The precursor and the process may never have been tried, and volatility wasn't calculated. * marks an adsorbed species, (g) a gas and (s) a solid. Formulas show which atoms are joined, and no multiple bonds.", "caveat": "In rev-vdW-DF2's tests of this slab with Cl, CO and an adatom, a finer k-mesh than the energies' moved an energy of adsorption by up to 0.02 eV (0.9%), a wider cell (where the site was the same) by 0.010 eV (0.5%), and more held layers by 0.007 eV (0.4%), where the percentages are of those energies' mean size.", "series": ["Thermal ALD on Mo(321) with H2O, in which the metal's precursor changes", "Thermal ALD on Mo(321) from MoCl5, in which the co-reactant changes", "Thermal ALD from MoCl5 and H2O, in which the film or its face changes"], "conditions": "MoCl5 at 10 Pa for 2 s, then H2O at 100 Pa for 10 s, each followed by 5 s in vacuum.", "method": {"slab": "The slab was cut from the crystal at rev-vdW-DF2's lattice (a = 3.149 Å), and is 8.2 Å thick, with its lowest 45% of atoms held. It has narrow (110) terraces, between close-packed steps.", "dft": "Plane-wave PAW DFT in our DFT code. Each adsorbed fragment and each step was calculated alone on a slab about 11 to 14 Å wide. Learned potentials proposed poses and paths, and rev-vdW-DF2 gave the structures and the adsorbates' harmonic vibrations. r²SCAN+rVV10, optB88-vdW and RPBE are single points on those. optB88-vdW is close kin to rev-vdW-DF2, so their agreement shows little. RPBE has no dispersion, and can leave a molecule unbound on those structures, which acts as a false barrier to its landing, so its kinetics means little for bulky precursors.", "network": "The steps were listed by rule: the loss of each ligand, the scissions of small fragments, chosen transfers of H and of ligands, and the ways to volatile products. A step outside that list may be faster. A metal complex or silane that any of our cycles doses is taken only in the pose in which it lands, even where a step makes it on the face. Some have a form that is lower by 0.2 to about 2 eV, so such a step can be far too slow.", "rates": "Harmonic transition-state theory, on the adsorbates' own modes less a saddle's lowest, with those under 50 cm⁻¹ raised to that, and ideal gases with their full entropy. There's no tunnelling, and equivalent paths count once. Diffusion and a molecule's landing in its adsorbed state are assumed to have no barrier. An atom joins or leaves a solid, with no barrier, as a bare adatom. On a flat face a lone one usually lies well above the solid, so the last ligand may leave more easily at a real step or island. A metal atom can also do so with one of the face's O, as at a kink, and in a further run with one halogen. Either can give etching, which may or may not be real. Where DFT's layers of a compound film's own elements, or of Al or Zn, gather into islands, atoms also pass straight between those and the solids, which can speed etching as well as growth, though a step's values are a lone adatom's. Other atoms first have to leave theirs.", "simulation": "Our own mean-field rate equations, with 15 sites a nm² and nothing fitted to measurements, ran from the clean face for up to 100 cycles. Residues can go on building up for thousands, so even a growth that isn't marked as still changing may later fall, or stop. By-products never return, one with a metal, Si or B but no C or H leaves no faster than its vapour pressure in that functional allows (where it isn't also a reactant, and the calculated solids and 100 Pa of O2 can make it up; RPBE's is often many powers of ten above the others', and can give false etching), and the face keeps its structure. In a cycle, residues stay on top and block the face, and a solid that their chemical potentials favour is only noted. The precursor was also run by itself, on the steps that all its cycles on this face share, and once more with its metal's carbides, nitrides, oxides and phosphides free to grow and one atomic layer of the film within reach. Any carbon of its own can also become graphite, with no barrier, in a third such run, and in no other. In those three its own O, and its N except on a nitride, are crowded as its other fragments are. No other solid has a surface of its own, so the model can miss the growth of an oxide that ends a real window. The cycles ended sooner only where they repeated exactly, or were very slow to integrate. Any others are marked as still changing if their deposit varied by over 5% plus 0.005 atoms a nm² in the last 30, unless they swing. A swing's mean can depend on the time steps. Bare foreign adatoms that are under 1e-20 a site name no solid, unless the face also holds islands of them, or bare carbon chains.", "crowding": "A fragment's binding weakens as in DFT's layers of it, or of one with the same two or more atoms other than H, and steeply beyond the densest, which a small cell can make too sharp for a large ligand. Any other, and NH3, is raised by the layer's spreading pressure times its van der Waals footprint, and if it's volatile by at most its binding. Any attraction in DFT's layers is left out, unless single atoms gather into islands. A gas with a calculated vapour pressure counts as volatile above 1e-4 Pa, a sharp switch that can itself start or stop the growth. Only this cycle's own layers lend their curves, so another cycle on this face may crowd the same fragment differently. A molecule that may lie on top of the layer takes almost no room, so one that evaporates slowly can pile up past a layer. A metal complex's saddle is raised as its reactants are, and any other by the mean of its two sides. There are no hydrogen bonds between unlike species, so NH3 and H2O are hindered too much. In 5678 of our rev-vdW-DF2 calculations of a fragment or a saddle in a layer of another, made after this rule was chosen, the mean rise was 0.52 eV, and 0.80 eV by this rule, whose mean error was 0.50 eV (77% of the rises' mean size). 40% of those layers were of O, CO, Cl or F, and 75% on pure metals. A full layer can jam, since a step's products need their whole size in it, which can give a false lack of growth. Growth can be very sensitive to those sizes: making one residue 7% smaller cut one cycle's a hundredfold, and giving fragments that differ only in H their own sizes, in place of one, moved some onsets by over 200 K, in several functionals alike. The model also assumes that H crowds only H, that bare metal atoms crowd only each other, that a co-reactant's own O, N, halogen, Si, B, Al or Zn species crowd only each other (but for O beside a halide or oxide precursor), and that all the rest crowd each other. In DFT's layers those groups do crowd each other. The assumption stands in for a real layer's defects and for reactions on top of it, so the groups' amounts can add up to more than a real face holds. One further run has a single group."}, "checks_against_measurements": ["This model missed our pass mark against published processes (70% of each outcome right, and temperatures within 50 K, better than guessing their median and 75% in order). So did an earlier version, whose cases guided its changes. It ran at its own doses, on flat faces, and is fitted to no case, but wasn't built blind to any. Growth counted, self-limited or not, at any temperature that the paper tried, unless one foreign solid stayed favoured. The figures are rev-vdW-DF2's. Its new cases are too few for a pass. Of 6 processes that grew the metal, it grew it in 3, but all of those are just old cases with one more dose. In 6 that grew an oxide or a nitride, it grew no metal, but nothing else either. For 7 precursors, its temperatures of decomposition were a mean 219 K from the published ones (42% of the absolute temperature; +162 K with its sign), or 120 K (23%; +40 K) if their carbon can become graphite, against 85 K for guessing their median. Many of the published ones are only upper bounds, and one is disputed. On the old cases, which are no test of the changes, it grew the metal in 19 of the 24 that did (RPBE in 4, and rev-vdW-DF2 in 2 if every adsorbate crowds every other), and wrongly in 3 of the 11 that didn't. It was off by 78 K (16%; +58 K) in 18 lowest reported temperatures of growth, against 47 K for guessing, and by 267 K (50%; +255 K) in 8 of decomposition, or 126 K (24%; +37 K) with graphite, against 86 K. Temperatures outside 50 to 650 °C count as those ends, and without graphite 9 of the 15 precursors didn't decompose below 650 °C. Most of the processes that grew the metal burn the ligands of Ru, Rh or Ir, and none confirms the model's growth from a chloride, or of a silicide or an aluminide.", "Against the tabulated enthalpies of 26 whole reactions of 12 precursors (halides, carbonyls and RuO₄), for each molecule of precursor, the mean absolute error was 1.57 eV (47% of the mean size) in rev-vdW-DF2, 1.59 (47%) in r²SCAN+rVV10, 1.94 (57%) in optB88-vdW and 1.76 (52%) in RPBE. Every one was too far uphill in every method, so the methods' spread doesn't show this error. VASP repeated three of them in all but RPBE, and was a further 0.05 to 0.36 eV uphill (2% to 13% of the error). In rev-vdW-DF2, 93 differences between them of over 0.3 eV (5.1 on average) were 15% off, and 95% had the right sign. So rev-vdW-DF2 missed our pass mark (0.5 eV and 15%). For 3 that burn two precursors' ligands, the mean absolute error was 5.53 eV (8.9% of the mean size) in rev-vdW-DF2, 4.46 (7.1%) in r²SCAN+rVV10, 5.67 (9.1%) in optB88-vdW and 4.88 (7.8%) in RPBE. So rev-vdW-DF2 missed our pass mark (the same).", "Against 15 barriers of small molecules on Ru, Rh, Ir and NiAl, derived from measurements (three are those of functionals that match molecular beams, one of them RPBE), the mean absolute error was 0.41 eV (46% of the mean size) in rev-vdW-DF2, 0.50 (55%) in r²SCAN+rVV10, 0.35 (39%) in optB88-vdW and 0.16 (18%) in RPBE. On average rev-vdW-DF2 put the 7 from the gas 0.56 eV (77%) too low, the 5 splittings on the surface 0.29 eV (31%) too low and the 3 recombinations 0.28 eV (22%) too high. In rev-vdW-DF2, 29 differences between them of over 0.2 eV (0.87 on average) were 58% off, and 86% had the right sign. So rev-vdW-DF2 missed our pass mark (0.2 eV and 25%, with differences under 50% off and 85% right in sign). RPBE met it. Trends between faces are barely tested. No measured case had a halogen, a precursor or a large ligand, or was on Mo or a silicide.", "Against 9 binding energies of H, O and small molecules on Ru, Rh and Ir, derived from measurements, the mean absolute error was 0.33 eV (29% of the mean size) in rev-vdW-DF2, 0.49 (43%) in r²SCAN+rVV10, 0.33 (29%) in optB88-vdW and 0.29 (25%) in RPBE. In rev-vdW-DF2, all of them were too strong. RPBE's error is mostly that of NH₃ and two alkanes, which it binds too weakly or not at all. In rev-vdW-DF2, 7 differences between them of over 0.2 eV (0.61 on average) were 25% off, and 100% had the right sign. So rev-vdW-DF2 missed our pass mark (0.2 eV and 25%, with differences under 50% off and 85% right in sign). Trends between faces are barely tested. No measured case had a halogen, a precursor or a large ligand, or was on Mo or a compound."], "this_network": {"fragments": 23, "steps": {"with a saddle": 18, "with no saddle on their lowest proposed path": 8, "with an estimated top": 3, "dropped, since a fragment of theirs falls apart by itself": 2}, "layers": 4}, "how_steps_are_given": "Each functional's list is the reaction energy and the barrier (electronic, in eV), and log10 of the rate constant per second at 200, 300 and 400 °C. All are for the bare face, and count from reactants that lie apart, so crowding changes them. A rate is the constant times each reactant's coverage, and a landing's is for one site at its dose's pressure. The bonds and the prefactor are rev-vdW-DF2's, and the prefactor goes with the electronic barrier at 300 °C. The lists of fastest steps rank only scissions, chosen transfers and desorption, and not additions or most other reverse steps, which may be faster.", "cycle": {"simulation": "rev-vdW-DF2's at 400 °C", "outcome": "no growth of Mo, with solid MoO2 favoured", "route": "A closed route for one unit of film, which doesn't run at any useful rate. It's pieced together from the commonest steps in any of that simulation's cycles, with a preference for taking up a co-reactant and for ordinary by-products.", "net": {"reaction": "MoCl5(g) + 5/2 H2O(g) → Mo(s) + 5/4 O2(g) + 5 HCl(g)", "electronic energy, and free energy at 200, 300 and 400 °C with each gas at 1 bar, in eV": {"rev-vdW-DF2": [6.73, 4.63, 4.29, 3.95], "r²SCAN+rVV10": [6.98, 4.89, 4.55, 4.2], "optB88-vdW": [6.99, 4.89, 4.55, 4.21], "RPBE": [6.39, 4.29, 3.95, 3.61]}, "agreement": "The functionals agree on the sign at 300 °C, where they differ by up to 0.60 eV, or 14% of its mean size.", "by_other_methods": {"about": "Enthalpy at 298 K, partly from measurement. The gases and the solid's free atoms are in each method, in Gaussians, with rev-vdW-DF2's vibrations. The atoms condense by their elements' measured enthalpies of sublimation (CRC Handbook, 2000), and a compound forms from its elements in rev-vdW-DF2. It has no spin–orbit coupling, whose lowering of a heavy atom would put deposition further downhill. No rate or simulation uses it. Against the tabulated enthalpies of 12 reductions of gaseous halides and oxides by H₂, the mean absolute error was 0.46 eV (20% of the mean size) in ωB97M-V, 0.55 (23%) in ωB97M(2) and 0.35 (15%) in CCSD(T). So ωB97M-V missed our pass mark (0.5 eV and 15%). On the 26 reactions by which the slabs' methods were checked, the mean absolute error was 0.72 eV (21% of the mean size) in ωB97M-V, 0.85 (25%) in ωB97M(2) and 0.32 (9.4%) in CCSD(T). On the 3 that burn ligands, the mean absolute error was 1.68 eV (2.7% of the mean size) in ωB97M-V, 1.68 (2.7%) in ωB97M(2) and 0.32 (2.1%) in CCSD(T) (on the 1 that gave a value). No scored case had Rh or Ir.", "enthalpy_at_25_°C_eV": {"CCSD(T)": 5.29, "ωB97M-V": 5.07, "ωB97M(2)": 5.49}}}, "doses": [{"dose": "MoCl5", "sum": "MoCl5(g) → Mo(s) + 5 Cl*", "steps": [{"step": "MoCl5(g) → MoCl5*", "rev-vdW-DF2": [-7.03, 0.0, 3.7, 3.6, 3.6], "r²SCAN+rVV10": [-7.63, 0.0, 3.7, 3.6, 3.6], "optB88-vdW": [-6.9, 0.0, 3.7, 3.6, 3.6], "RPBE": [-4.84, 0.0, 3.7, 3.6, 3.6]}, {"step": "MoCl5* → MoCl2* + 3 Cl*, with no saddle by assumption", "note": "Many starts of MoCl5* fell apart as they relaxed on the learned potential PET-MAD, so the simulation lets it split and rejoin with no saddle, beside any path that has one. DFT didn't test that.", "reaction_energy_eV": {"rev-vdW-DF2": -3.47, "r²SCAN+rVV10": -3.67, "optB88-vdW": -3.5, "RPBE": -3.93}}, {"step": "MoCl2* → MoCl* + Cl*", "rev-vdW-DF2": [-0.35, 0.17, 11.2, 11.5, 11.7], "r²SCAN+rVV10": [-0.43, 0.12, 11.7, 11.9, 12.1], "optB88-vdW": [-0.35, 0.17, 11.2, 11.5, 11.7], "RPBE": [-0.48, 0.14, 11.5, 11.7, 11.9], "bonds_at_the_saddle": "Mo–Cl 2.72 Å", "log10_prefactor": 13.0}, {"step": "MoCl* → Mo* + Cl*", "rev-vdW-DF2": [-0.07, 0.25, 10.2, 10.7, 11.0], "r²SCAN+rVV10": [-0.05, 0.3, 9.7, 10.2, 10.6], "optB88-vdW": [-0.1, 0.22, 10.5, 10.9, 11.2], "RPBE": [-0.13, 0.24, 10.3, 10.8, 11.1], "bonds_at_the_saddle": "Mo–Cl 2.88 Å", "log10_prefactor": 12.9}, {"step": "Mo* → Mo(s)", "reaction_energy_eV": {"rev-vdW-DF2": -0.52, "r²SCAN+rVV10": -0.58, "optB88-vdW": -0.5, "RPBE": -0.5}}]}, {"dose": "H2O", "sum": "5/2 H2O(g) + 5 Cl* → 5/4 O2(g) + 5 HCl(g)", "steps": [{"step": "H2O(g) → H2O*", "times": "5/2", "rev-vdW-DF2": [-0.85, 0.0, 5.3, 5.2, 5.2], "r²SCAN+rVV10": [-0.98, 0.0, 5.3, 5.2, 5.2], "optB88-vdW": [-0.85, 0.0, 5.3, 5.2, 5.2], "RPBE": [-0.47, 0.0, 5.3, 5.2, 5.2]}, {"step": "H2O* + Cl* → HCl* + OH*", "times": "5/2", "rev-vdW-DF2": [1.06, 1.06, 2.0, 3.7, 5.0], "r²SCAN+rVV10": [1.09, 1.1, 1.5, 3.4, 4.7], "optB88-vdW": [1.05, 1.05, 2.1, 3.8, 5.1], "RPBE": [1.12, 1.12, 1.6, 3.4, 4.7], "bonds_at_the_saddle": "O–H 1.69 Å, H–Cl 1.38 Å", "log10_prefactor": 13.0}, {"step": "Cl* + OH* → HCl* + O*", "times": "5/2", "note": "Its lowest proposed path had no saddle. Any further barrier is the height of a pose on that path over the lowest one.", "rev-vdW-DF2": [1.99, 1.99, -6.7, -3.0, -0.5], "r²SCAN+rVV10": [2.15, 2.15, -8.3, -4.4, -1.6], "optB88-vdW": [2.03, 2.03, -7.1, -3.4, -0.8], "RPBE": [2.13, 2.13, -8.1, -4.2, -1.4], "log10_prefactor": 14.5}, {"step": "HCl* → HCl(g)", "times": "5", "rev-vdW-DF2": [0.41, 0.41, 10.5, 11.2, 11.6], "r²SCAN+rVV10": [0.52, 0.52, 9.4, 10.2, 10.8], "optB88-vdW": [0.41, 0.41, 10.5, 11.2, 11.6], "RPBE": [-0.03, 0.0, 13.0, 13.1, 13.1], "log10_prefactor": 14.8}, {"step": "2 O* → O2*, with no saddle by assumption", "times": "5/4", "note": "Many starts of O2* fell apart as they relaxed on the learned potential PET-MAD, so the simulation lets it split and rejoin with no saddle, beside any path that has one. DFT didn't test that.", "reaction_energy_eV": {"rev-vdW-DF2": 4.68, "r²SCAN+rVV10": 4.94, "optB88-vdW": 4.68, "RPBE": 4.44}}, {"step": "O2* → O2(g)", "times": "5/4", "rev-vdW-DF2": [3.82, 3.82, -23.7, -16.7, -11.8], "r²SCAN+rVV10": [3.92, 3.92, -24.7, -17.6, -12.6], "optB88-vdW": [3.86, 3.86, -24.1, -17.1, -12.1], "RPBE": [3.13, 3.13, -16.4, -10.7, -6.7], "log10_prefactor": 16.9}]}]}, "competing_reactions": {"fastest_steps_of_each_reactant_and_ligand": {"MoCl5*": [{"step": "MoCl5* → MoCl2* + 3 Cl*, with no saddle by assumption", "values": "as above"}, {"step": "MoCl5* → MoCl4* + Cl*", "note": "In DFT further bonds parted beyond its top.", "rev-vdW-DF2": [-1.16, 0.0, 12.3, 12.3, 12.3], "r²SCAN+rVV10": [-1.27, 0.0, 12.5, 12.5, 12.4], "optB88-vdW": [-1.25, 0.0, 12.3, 12.3, 12.3], "RPBE": [-1.3, 0.0, 12.4, 12.4, 12.4], "bonds_at_the_saddle": "Mo–Cl 2.58 Å", "log10_prefactor": 12.3}, {"step": "MoCl5* → MoCl5(g)", "rev-vdW-DF2": [7.03, 7.03, -55.7, -42.9, -33.9], "r²SCAN+rVV10": [7.63, 7.63, -62.2, -48.2, -38.4], "optB88-vdW": [6.9, 6.9, -54.4, -41.8, -32.9], "RPBE": [4.84, 4.84, -32.4, -23.6, -17.5], "log10_prefactor": 18.9}], "H2O*": [{"step": "H2O* + O* → 2 OH*", "note": "Its lowest proposed path had no saddle. Any further barrier is the height of a pose on that path over the lowest one.", "rev-vdW-DF2": [-0.94, 0.0, 12.7, 12.5, 12.3], "r²SCAN+rVV10": [-1.05, 0.0, 12.7, 12.5, 12.3], "optB88-vdW": [-0.99, 0.0, 12.7, 12.5, 12.3], "RPBE": [-1.0, 0.22, 9.8, 10.1, 10.3], "log10_prefactor": 12.5}, {"step": "H2O* → OH* + H*", "rev-vdW-DF2": [-1.72, 0.36, 10.4, 10.7, 11.0], "r²SCAN+rVV10": [-1.91, 0.39, 10.0, 10.4, 10.7], "optB88-vdW": [-1.76, 0.38, 10.2, 10.5, 10.8], "RPBE": [-1.67, 0.54, 8.5, 9.2, 9.7], "bonds_at_the_saddle": "O–H 1.29 Å", "log10_prefactor": 13.9}, {"step": "H2O* → H2O(g)", "rev-vdW-DF2": [0.85, 0.85, 6.8, 8.2, 9.1], "r²SCAN+rVV10": [0.98, 0.98, 5.4, 7.1, 8.2], "optB88-vdW": [0.85, 0.85, 6.8, 8.2, 9.2], "RPBE": [0.47, 0.47, 10.8, 11.5, 12.0], "log10_prefactor": 15.7}]}, "the_precursor_alone": {"about": "One dose and purge of the precursor on the clean face at 400 °C, in rev-vdW-DF2's simulation.", "gases_given_off_less_taken_up_per_nm2": {"MoCl5(g)": -400, "MoCl4(g)": 400, "Cl2(g)": 200, "Cl(g)": 0.008}, "left_on_each_nm2": {"Cl*": 11}, "doubt": "For its gases to leave at 400 °C, the model's crowding has to weaken their binding: MoCl4's by at least 3.4 eV and Cl2's by at least 4.3 eV. On a real face they may stay, or react in another way.", "one_of_its_routes": "MoCl5(g) → MoCl4(g) + 1/2 Cl2(g)", "steps": [{"step": "MoCl5(g) → MoCl5*", "values": "as above"}, {"step": "MoCl5* → MoCl4* + Cl*", "values": "as above"}, {"step": "MoCl4* → MoCl4(g)", "rev-vdW-DF2": [5.97, 5.97, -44.8, -33.9, -26.3], "r²SCAN+rVV10": [6.21, 6.21, -47.5, -36.1, -28.2], "optB88-vdW": [5.9, 5.9, -44.1, -33.3, -25.8], "RPBE": [3.86, 3.86, -22.4, -15.4, -10.5], "log10_prefactor": 18.5}, {"step": "2 Cl* → Cl2(g)", "times": "1/2", "note": "No minimum was found for Cl2*, whose pieces stand for it.", "rev-vdW-DF2": [6.57, 6.57, -53.7, -41.7, -33.2], "r²SCAN+rVV10": [7.18, 7.18, -60.2, -47.0, -37.8], "optB88-vdW": [6.62, 6.62, -54.3, -42.1, -33.6], "RPBE": [5.96, 5.96, -47.2, -36.3, -28.6], "log10_prefactor": 16.1}]}, "by_thermodynamics": {"about": "Each reactant's most favourable overall reaction by itself or with the film, whatever its rate, among the calculated solids and this network's gases, by rev-vdW-DF2's free energy at 300 °C.", "MoCl5": {"reaction": "3/2 Mo(s) + MoCl5(g) → 5/2 MoCl2(s)", "electronic energy, and free energy at 200, 300 and 400 °C with each gas at 1 bar, in eV": {"rev-vdW-DF2": [-3.11, -1.89, -1.65, -1.41], "r²SCAN+rVV10": [-3.41, -2.19, -1.95, -1.71], "optB88-vdW": [-3.35, -2.12, -1.88, -1.64], "RPBE": [-1.74, -0.52, -0.28, -0.04]}, "agreement": "The functionals agree on the sign at 300 °C, where they differ by up to 1.67 eV, or 116% of its mean size."}, "H2O": {"reaction": "1/2 Mo(s) + H2O(g) → 1/2 MoO2(s) + H2(g)", "electronic energy, and free energy at 200, 300 and 400 °C with each gas at 1 bar, in eV": {"rev-vdW-DF2": [-0.71, -0.67, -0.63, -0.59], "r²SCAN+rVV10": [-0.76, -0.72, -0.67, -0.63], "optB88-vdW": [-0.9, -0.86, -0.81, -0.77], "RPBE": [-0.23, -0.19, -0.15, -0.11]}, "agreement": "The functionals agree on the sign at 300 °C, where they differ by up to 0.66 eV, or 117% of its mean size."}}, "decomposition_in_the_gas": {"method": "Single points in Gaussian bases in our DFT code, on PBE0-D3(BJ) structures, for the single steps that a search with the learned potential OrbMol-v2 found likeliest. Saddles have transition-state theory's rates, and bonds that break without one a ceiling, from rejoining at every collision. The rates are for 10 Pa of the vapour in 100 Pa of N2, and are forward ones alone, so less is lost where the products rejoin. Surfaces, chains and routes of several steps aren't counted, and can be far faster. Against 5 measured rates of silanes' and aluminium alkyls' eliminations at high pressure, the rates were off by a mean factor of 18.1 in ωB97M-V, 19.8 in PBE0-D3(BJ) and 86.0 in r²SCAN-D4. As free-energy barriers, in ωB97M-V, 8 differences between them of over 0.2 eV (0.68 on average) were 29% off, and 100% had the right sign. So ωB97M-V missed our pass mark (tenfold, with differences under 50% off and 85% right in sign). No transition metal's rate was checked, nor the slowing at low pressure. These rates aren't in the simulation.", "MoCl5": {"fastest_at_400_°C": "MoCl5 → MoCl4 + Cl", "log10 of a ceiling on the calculated channels' forward rate per second at 200, 300 and 400 °C": {"ωB97M-V": [-2.2, 0.4, 2.0], "PBE0-D3(BJ)": [-3.7, -0.8, 1.1], "r²SCAN-D4": [-5.9, -2.4, -0.1], "ωB97M(2)": [-4.0, -1.0, 0.9], "CCSD(T)": [-3.0, -0.3, 1.5]}}, "H2O": {"fastest_at_400_°C": "H2O → OH + H", "log10 of a ceiling on the calculated channels' forward rate per second at 200, 300 and 400 °C": {"ωB97M-V": [-45.4, -36.0, -29.4], "PBE0-D3(BJ)": [-44.1, -35.0, -28.5], "r²SCAN-D4": [-44.1, -34.9, -28.5], "ωB97M(2)": [-45.7, -36.3, -29.6], "CCSD(T)": [-45.7, -36.3, -29.6]}}}}, "simulated_growth": {"about": "Simulated every 25 °C. Growth is the metal's atoms a nm² in the last cycle, and counts from 0.15. It's unlimited, as in chemical vapour deposition, if it's over 30 or if a dose of the precursor by itself still deposits over a quarter as much after 200 to 1,900 s of it, on the shared steps, which lack any traps or routes that this cycle's add. That deposit may then still be changing, by tenfold or more. What one reactant deposits otherwise is named at about that share, and etching is a net loss of the metal. Such rates assume an endless supply of gas. Self-limited growth needn't be saturated, since the cycle may clear the residues that stop a reactant by itself. A window is where growth is self-limited, the metal's share of the deposit is within 9 at.% of the film's, the precursor doesn't go on depositing with its residues, and no foreign solid is named. One is named only if it's favoured at the end of every dose (in unlimited growth, of the precursor's), among the elements and the incomplete set of compounds, nearly all binary, that were calculated. The face also has to hold over one atom a nm² of each of its foreign elements, even if only in whole ligands, so a solid may be favoured within a window too. Of several, the one that gains most for each of its atoms is named, though another may be more stable. Where the cycles swing, and no solid passes that test in all of them, one that passes it in over half of them is named. All four functionals put every checked deposition from a halide, a carbonyl or RuO4 too far uphill, by about half of its enthalpy's mean size, so a lack of growth, or etching, may be false even where they agree.", "doubt": "In the model all sites are alike, and each fragment and top has the best place that was found, so on this face every site can act as the step's edge, and the terraces have no paths of their own. Up to 400 °C the film is etched as MoCl4 in only some functionals (250 to 400 °C in RPBE), so that may be their error. Near or below the simulated amounts of O*, DFT's layers rebuild the face or react, so their saturation is unsure, and a real face may go on reacting.", "rev-vdW-DF2": {"outcomes": {"50 to 375 °C": "no growth of Mo, with solid MoCl2 favoured", "400 to 650 °C": "no growth of Mo, with solid MoO2 favoured"}, "°C": [100, 150, 200, 250, 300, 350, 400], "Mo in a cycle": [0, 0, 0, 0, 0, 0, 0], "Mo from the precursor alone": [0, 0, 0, 0, 0, 0, -0.026], "at_400_°C_where_the_cycles_give_no_growth": {"left_on_each_nm2": {"O*": 22}}}, "r²SCAN+rVV10": {"outcomes": {"50 to 425 °C": "no growth of Mo, with solid MoCl2 favoured", "450 °C": "etching", "475 to 650 °C": "no growth of Mo, with solid MoO2 favoured"}, "°C": [100, 150, 200, 250, 300, 350, 400], "Mo in a cycle": [0, 0, 0, 0, 0, 0, 0], "Mo from the precursor alone": [0, 0, 0, 0, 0, 0, 0], "where_the_layer_swings_from_cycle_to_cycle_so_that_the_last_ones'_mean_is_given": "450 °C", "at_400_°C_where_the_cycles_give_no_growth": {"left_on_each_nm2": {"O*": 7.5, "Cl*": 6.0}}}, "optB88-vdW": {"outcomes": {"50 to 350 °C": "no growth of Mo, with solid MoCl2 favoured", "375 to 650 °C": "no growth of Mo, with solid MoO2 favoured"}, "°C": [100, 150, 200, 250, 300, 350, 400], "Mo in a cycle": [0, 0, 0, 0, 0, 0, 0], "Mo from the precursor alone": [0, 0, 0, 0, 0, 0, -0.068], "at_400_°C_where_the_cycles_give_no_growth": {"left_on_each_nm2": {"O*": 22}}}, "RPBE": {"outcomes": {"50 to 225 °C": "no growth of Mo, with solid MoCl2 favoured", "250 to 650 °C": "etching"}, "°C": [100, 150, 200, 250, 300, 350, 400], "Mo in a cycle": [0, 0, 0, -0.92, -0.96, -32000, -31000], "Mo from the precursor alone": [0, 0, 0, -0.089, -0.95, -32000, -31000], "at_225_°C_where_the_cycles_give_no_growth": {"left_on_each_nm2": {"Cl*": 10}}}, "rev-vdW-DF2, if every adsorbate crowds every other": {"50 to 175 °C": "no growth of Mo, with solid MoCl2 favoured", "200 to 300 °C": "no growth of Mo, with solid MoO2 favoured", "325 °C": "etching, with solid MoO2 favoured", "350 to 600 °C": "etching", "625 to 650 °C": "no growth of Mo, with solid MoO2 favoured"}, "rev-vdW-DF2, if a metal atom can join or leave the film with one halogen, as at a kink": {"50 to 325 °C": "no growth of Mo, with solid MoCl2 favoured", "350 °C": "etching, with solid MoCl2 favoured", "375 °C": "etching, with solid MoO2 favoured", "400 to 650 °C": "no growth of Mo, with solid MoO2 favoured"}}, "one_simulated_cycle": {"about": "Cycle 100 of rev-vdW-DF2's simulation at 400 °C, on each nm². Only the largest amounts are given.", "doses": [{"dose": "MoCl5", "gases_given_off_less_taken_up": {}, "left_after_its_purge": {"O*": 22}}, {"dose": "H2O", "gases_given_off_less_taken_up": {}, "left_after_its_purge": {"O*": 22}}]}, "simulated_window_up_to_400_°C": {"rev-vdW-DF2": "none", "r²SCAN+rVV10": "none", "optB88-vdW": "none", "RPBE": "none", "agreement": "No functional has one.", "rev-vdW-DF2, if every adsorbate crowds every other": "none", "rev-vdW-DF2, if a metal atom can join or leave the film with one halogen, as at a kink": "none"}}